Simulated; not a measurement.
{"series": "Defects on Be's site in BeO, at a charge of +1, as scatterers of heat", "what_changes": "the guest", "about": "These values are gathered from the members' own records, and the series may have further members that aren't given here. A pair of members is compared in the methods that have both. The methods disagree on it if two put it in opposite orders, each by more than any stated margin, and it's otherwise too close to tell if one is within that margin. Signs are counted likewise. A percentage is null where the mean size is within the margin. Agreement between methods doesn't show that they're right.", "quantities": [{"quantity": "the thermal resistivity that 1e20 defects per cm³ add at 300 K, in m K/kW", "methods_and_checks": ["Each value is from VASP's force constants in that method, our T-matrix for one defect, and phono3py's Boltzmann equation, with our own sum over the three lowest branches. HSE06 and PBEsol take part of their force constants from r²SCAN, so the three aren't independent. Scattering by free carriers is left out, and for dopants that give them the measured added resistivity is typically four times r²SCAN's. For other impurities r²SCAN's is typically off by a factor of 1.6, either way. Both missed our pass mark of 1.5. Defects nearly always lower the conductivity, so the tally of signs says little here."], "members": [{"member": "B", "r²SCAN": 1.16, "HSE06": 1.05, "PBEsol": 0.992}, {"member": "P", "note": "It's rough in PBEsol, for a reason that its own record gives.", "r²SCAN": 6.1, "HSE06": 5.79, "PBEsol": 5.7}, {"member": "Ga", "r²SCAN": 3.12, "HSE06": 2.96, "PBEsol": 2.93}, {"member": "In", "r²SCAN": 4.19, "HSE06": 3.9, "PBEsol": 3.82}, {"member": "Sb", "r²SCAN": 6.73, "HSE06": 6.17, "PBEsol": 6.13}, {"member": "La", "r²SCAN": 6.22, "HSE06": 5.79, "PBEsol": 5.68}], "agreement": {"all methods": {"on_each_member's_sign": {"agree": 6, "disagree": 0}, "on_each_pair's_order": {"agree": 14, "disagree": 1}}, "HSE06 against r²SCAN": {"on_each_member's_sign": {"agree": 6, "disagree": 0}, "on_each_pair's_order": {"agree": 14, "disagree": 0, "too_close_to_tell": 1}, "mean_difference": -0.31, "mean_absolute_difference_as_percent_of_the_mean_size": 6.8, "mean_absolute_difference_in_changes_between_members_as_percent_of_their_mean_size": 7.9}, "PBEsol against r²SCAN": {"on_each_member's_sign": {"agree": 6, "disagree": 0}, "on_each_pair's_order": {"agree": 14, "disagree": 1}, "mean_difference": -0.378, "mean_absolute_difference_as_percent_of_the_mean_size": 8.2, "mean_absolute_difference_in_changes_between_members_as_percent_of_their_mean_size": 8.3}}}, {"quantity": "the fall in the conductivity, as a mean over directions, at 300 K with 1e20 defects per cm³, in per cent", "methods_and_checks": ["Each value is from VASP's force constants in that method, our T-matrix for one defect, and phono3py's Boltzmann equation, with our own sum over the three lowest branches. HSE06 and PBEsol take part of their force constants from r²SCAN, so the three aren't independent. Scattering by free carriers is left out, and for dopants that give them the measured added resistivity is typically four times r²SCAN's. For other impurities r²SCAN's is typically off by a factor of 1.6, either way. Both missed our pass mark of 1.5. Defects nearly always lower the conductivity, so the tally of signs says little here."], "members": [{"member": "B", "r²SCAN": 28.7, "HSE06": 28.4, "PBEsol": 26.7}, {"member": "P", "note": "It's rough in PBEsol, for a reason that its own record gives.", "r²SCAN": 68.0, "HSE06": 68.6, "PBEsol": 67.6}, {"member": "Ga", "r²SCAN": 52.1, "HSE06": 52.7, "PBEsol": 51.8}, {"member": "In", "r²SCAN": 59.3, "HSE06": 59.5, "PBEsol": 58.3}, {"member": "Sb", "r²SCAN": 70.1, "HSE06": 69.9, "PBEsol": 69.2}, {"member": "La", "r²SCAN": 68.4, "HSE06": 68.6, "PBEsol": 67.5}], "agreement": {"margin": 1.0, "all methods": {"on_each_member's_sign": {"agree": 6, "disagree": 0}, "on_each_pair's_order": {"agree": 14, "disagree": 0, "too_close_to_tell": 1}}, "HSE06 against r²SCAN": {"on_each_member's_sign": {"agree": 6, "disagree": 0}, "on_each_pair's_order": {"agree": 14, "disagree": 0, "too_close_to_tell": 1}, "mean_difference": 0.183, "mean_absolute_difference_as_percent_of_the_mean_size": 0.6, "mean_absolute_difference_in_changes_between_members_as_percent_of_their_mean_size": 2.6}, "PBEsol against r²SCAN": {"on_each_member's_sign": {"agree": 6, "disagree": 0}, "on_each_pair's_order": {"agree": 14, "disagree": 0, "too_close_to_tell": 1}, "mean_difference": -0.917, "mean_absolute_difference_as_percent_of_the_mean_size": 1.6, "mean_absolute_difference_in_changes_between_members_as_percent_of_their_mean_size": 3.9}}}, {"quantity": "the guest's mean stiffness against being moved alone, as a change in per cent from that of the atom that it replaces", "methods_and_checks": ["Each value is from VASP's force constants in that method, our T-matrix for one defect, and phono3py's Boltzmann equation, with our own sum over the three lowest branches. HSE06 and PBEsol take part of their force constants from r²SCAN, so the three aren't independent. Scattering by free carriers is left out, and for dopants that give them the measured added resistivity is typically four times r²SCAN's. For other impurities r²SCAN's is typically off by a factor of 1.6, either way. Both missed our pass mark of 1.5."], "members": [{"member": "B", "r²SCAN": 72.0, "HSE06": 72.0, "PBEsol": 68.0}, {"member": "P", "note": "It's rough in PBEsol, for a reason that its own record gives.", "r²SCAN": 69.0, "HSE06": 69.0, "PBEsol": 43.0}, {"member": "Ga", "r²SCAN": 82.0, "HSE06": 72.0, "PBEsol": 67.0}, {"member": "In", "r²SCAN": 80.0, "HSE06": 74.0, "PBEsol": 68.0}, {"member": "Sb", "r²SCAN": 48.0, "HSE06": 45.0, "PBEsol": 40.0}, {"member": "La", "r²SCAN": 66.0, "HSE06": 61.0, "PBEsol": 59.0}], "agreement": {"margin": 2.0, "all methods": {"on_each_member's_sign": {"agree": 6, "disagree": 0}, "on_each_pair's_order": {"agree": 11, "disagree": 1, "too_close_to_tell": 3}}, "HSE06 against r²SCAN": {"on_each_member's_sign": {"agree": 6, "disagree": 0}, "on_each_pair's_order": {"agree": 12, "disagree": 0, "too_close_to_tell": 3}, "mean_difference": -4.0, "mean_absolute_difference_as_percent_of_the_mean_size": 5.8, "mean_absolute_difference_in_changes_between_members_as_percent_of_their_mean_size": 32.6}, "PBEsol against r²SCAN": {"on_each_member's_sign": {"agree": 6, "disagree": 0}, "on_each_pair's_order": {"agree": 11, "disagree": 1, "too_close_to_tell": 3}, "mean_difference": -12.0, "mean_absolute_difference_as_percent_of_the_mean_size": 17.3, "mean_absolute_difference_in_changes_between_members_as_percent_of_their_mean_size": 64.2}}}]}